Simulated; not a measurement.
{"fragment": "CN", "formula": "CN", "face": "Mo₅Si₃(110)", "about": "Part of a network of reactions for the thermal atomic layer deposition of Mo5Si3 on itself. The slab was cut from the crystal at rev-vdW-DF2's lattice (a = 9.661, c = 4.905 Å), and is 6.8 Å thick, with its lowest 39% of atoms held and Si outermost. In rev-vdW-DF2 it had the lowest surface energy of 18 endings of 3 low-index faces that aren't polar, each in its smallest cell, at chemical potentials midway between those of the film's equilibria with its two neighbouring solids. In rev-vdW-DF2's tests of this slab with Cl, CO and an adatom, a finer k-mesh than the energies' moved an energy of adsorption by up to 0.01 eV (0.7%), a wider cell (where the site was the same) by 0.010 eV (0.5%), and more held layers by 0.11 eV (5.8%), where the percentages are of those energies' mean size.", "method": "Plane-wave PAW DFT. rev-vdW-DF2 made the structures and vibrations, from starts that learned potentials proposed, and r²SCAN+rVV10, optB88-vdW and RPBE are single points on those structures. optB88-vdW is close kin to rev-vdW-DF2, so their agreement shows little, and RPBE has no dispersion, so it binds large fragments too weakly. A star marks what is adsorbed. Each fragment is alone in its cell on a clean face, where a film that grows is crowded and rough. Energies are electronic, with no zero-point energy unless they say so. The slab is Mo30Si24, with its lowest 21 atoms held, in a cell of 1.01 nm² by 22.5 Å, with a dipole correction. Its k-mesh is 2×2 shifted for structures and 3×3 for energies, which are extrapolated from a Gaussian smearing of 0.2 eV. Each energy had a search for lower electronic states. rev-vdW-DF2's also tested for a magnet, and the other methods have spin only where it found one. Free molecules and solids were relaxed in rev-vdW-DF2 too, in cells and meshes of their own, and each method has one cutoff for them and the slab. Atoms count as bonded within 1.22 times the sum of their covalent radii plus 0.1 Å, and hollows of different stacking aren't told apart. Wavenumbers are with the slab held still, so by the reduced mass the stretch of a bond to one of its atoms is too low, by up to about half where that atom is much the lighter.", "search": "The learned potential PET-MAD relaxed 40 starts, which were made by docking it at random sites. It then tried 16 changes to the lowest. Another learned potential relaxed 48 more starts. DFT relaxed 2 of the proposed structures.", "known_errors": ["Against 9 binding energies of H, O and small molecules on Ru, Rh and Ir, derived from measurements, the mean absolute error was 0.33 eV (29% of the mean size) in rev-vdW-DF2, 0.49 (43%) in r²SCAN+rVV10, 0.33 (29%) in optB88-vdW and 0.29 (25%) in RPBE. In rev-vdW-DF2, all of them were too strong. RPBE's error is mostly that of NH₃ and two alkanes, which it binds too weakly or not at all. In rev-vdW-DF2, 7 differences between them of over 0.2 eV (0.61 on average) were 25% off, and 100% had the right sign. So rev-vdW-DF2 missed our pass mark (0.2 eV and 25%, with differences under 50% off and 85% right in sign). Trends between faces are barely tested. No measured case had a halogen, a precursor or a large ligand, or was on Mo or a compound.", "A random 75 early fragments were searched again, about three times as hard and from another seed. In rev-vdW-DF2 that found a state over 0.1 eV lower (3% of a mean formation energy) in 6 of them, by at most 0.8 eV. The larger ones among them had had about 50 to 65 starts on PET-MAD, where later ones have 112."], "formation_energy_eV": {"reaction": "CH4(g) + NH3(g) → CN* + 3.5 H2(g)", "rev-vdW-DF2": 1.91, "r²SCAN+rVV10": 2.22, "optB88-vdW": 1.79, "RPBE": 2.4, "range": "0.61 eV, 29% of their mean size (0.43 eV without RPBE)", "signs": "agree"}, "in_rev-vdW-DF2": {"bonded": "C to 2 Mo; N to 1 Mo", "bonds_to_the_slab_Å": {"C1–Mo(s)": [2.07, 2.28], "N2–Mo(s)": [2.42]}, "own_bonds_Å": {"C1–N2": 1.2}, "bader_charge_e": -0.79, "bader_charges_e": {"C1": 0.41, "N2": -1.2}, "work_function_eV": {"clean": 4.92, "with_it": 5.27}, "d_band_centre_of_the_bonded_atoms_when_clean_eV": -0.32, "largest_move_of_a_slab_atom_Å": 0.17, "wavenumbers_cm-1": "98 207 327 365 483 1888", "poses_and_their_eV_above_it_on_the_structures_mesh": [["C to 2 Mo; N to 1 Mo", 0.0], ["C to 2 Mo and 1 Si; N to 2 Mo", 0.37]], "structure_Å": "C1 0.00 0.00 0.81; N2 -0.67 -0.72 1.50; Mo(s) 0.82 0.89 -0.87; Mo(s) -1.06 -1.14 -0.85"}, "run_times": ["a search for a fragment's poses with the learned potential PET-MAD (56 atoms): 106 s on 16 vCPUs (AMD EPYC).", "relaxations with a learned potential, and not DFT (56 atoms): 8 s on one shared H100.", "rev-vdW-DF2 relaxation of a slab, 3 runs (54 to 56 atoms): 20 to 143 s each on 16 vCPUs (AMD EPYC, Intel Xeon).", "rev-vdW-DF2 single point on a slab, with a search for lower electronic states, 3 runs (54 to 56 atoms): 14 to 182 s each on 16 vCPUs (AMD EPYC, Intel Xeon).", "r²SCAN+rVV10 single point on a slab, with a search for lower electronic states, 2 runs (54 to 56 atoms): 83 to 105 s each on 16 vCPUs (AMD EPYC, Intel Xeon).", "optB88-vdW single point on a slab, with a search for lower electronic states, 2 runs (54 to 56 atoms): 19 to 61 s each on 16 vCPUs (AMD EPYC, Intel Xeon).", "RPBE single point on a slab, with a search for lower electronic states, 2 runs (54 to 56 atoms): 16 to 42 s each on 16 vCPUs (AMD EPYC).", "rev-vdW-DF2 force constants of an adsorbate by finite differences in the DFT code (56 atoms): 137 s on 16 vCPUs (AMD EPYC)."]}